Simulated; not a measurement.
{"formula": "Sr(OH)Cl", "space_group": "P6_3mc", "property": "spin–orbit splittings at the band edges", "method": {"name": "r²SCAN with spin–orbit coupling", "program": "dft", "known_error": "In our tests on 11 semiconductors with no atom heavier than tellurium, r²SCAN's split-off energies were typically 5% under the measured ones (in Carrier and Wei, arXiv:cond-mat/0403409), while its gaps are usually too narrow, and its spin splittings have had only one test against measurement (Sakano et al., arXiv:1205.3005)."}, "notes": ["The bands, and so the gap, were made self-consistent with spin–orbit coupling, with no atom moved.", "The remaining notes are on the crystal's structure and ground state.", "The gap in r²SCAN is typically 20 to 30% too narrow, by our tests."], "values": {"r²SCAN_gap_without_the_coupling_eV": 5.71, "r²SCAN_gap_with_the_coupling_eV": 5.69, "valence_top_at": "Γ", "conduction_bottom_at": "Γ", "valence_spin_splitting_meV": 0, "valence_spin_splitting_coefficient_α_eV_Å": "under 0.05", "conduction_spin_splitting_meV": 0, "conduction_spin_splitting_coefficient_α_eV_Å": "under 0.05"}, "structure": {"cell": {"a": 4.152, "c": 9.944}, "sites": [["Sr", "2b", "1/3", "2/3", 0], ["O", "2a", 0, 0, 0.066], ["H", "2a", 0, 0, 0.1631], ["Cl", "2b", "1/3", "2/3", 0.3124]], "relaxed_in": "r²SCAN", "starting_structure": "a calculated one from the Materials Project"}, "ground_state": {"method": "r²SCAN", "program": "dft", "energy_above_hull_meV_per_atom": 0, "magnetic_order": "none"}, "notes_on_the_results": {"notes": ["Without the coupling, neither edge is a threefold level that lies clear of the other bands, so no split-off energy is given.", "Spins at the valence edge: the band's two branches lie within 1 meV of each other. Near Γ they have no splitting that is linear in k, or one with a coefficient under 0.05 eV Å.", "Spins at the conduction edge: the band's two branches lie within 1 meV of each other. Near Γ they have no splitting that is linear in k, or one with a coefficient under 0.05 eV Å. The fit gives about 0.005, which is too small to be resolved here."]}, "run_times": {"this_property": ["r²SCAN+SOC single point with band energies (8 atoms, 108 k-points, with a search for the band edges over many further k-points): 10 s on 16 vCPUs (AMD EPYC)."]}}